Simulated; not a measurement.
{"formula": "CrSiPO", "space_group": "P4/nmm", "property": "electric field gradients and quadrupole couplings", "method": {"name": "r²SCAN", "program": "dft", "known_error": "In our tests on 74 crystals, none a known magnet or with a U, 83 quadrupole couplings lay typically 10% from the measured ones, but small ones can be far off, and in four salts with nearly degenerate d orbitals Fe's Mössbauer splittings were mostly 1.6 to 3 times too large."}, "notes": ["The gradients are for atoms at rest. Vzz is the tensor's principal value of largest size. A coupling is the size of eQVzz/h, for the isotope's tabulated quadrupole moment Q (Stone, IAEA, INDC(NDS)-0833, 2021).", "The gradients are those of the magnetic state, whose order, uneven filling of the orbitals or slight distortion can give a site a gradient or an asymmetry that the structure's symmetry forbids. Where it makes a site's atoms differ, the largest is given. An NQR line leaves out the hyperfine field of that order, which would split it.", "The remaining notes are on the crystal's structure and ground state.", "r²SCAN can give a metal moments that are too large, or that the real one lacks, and can choose the wrong order."], "caution": "Some of these results are doubtful; see the notes after them.", "structure": {"origin_choice": 2, "cell": {"a": 4.035, "c": 8.006}, "sites": [["Cr", "2c", 0.25, 0.25, 0.5314], ["Si", "2a", 0.75, 0.25, 0], ["P", "2c", 0.25, 0.25, 0.8554], ["O", "2b", 0.75, 0.25, 0.5]], "relaxed_in": "r²SCAN", "starting_structure": "a calculated one from the Open Quantum Materials Database"}, "values": {"sites": {"Cr": {"Vzz_1e21_V_per_m2": 0.92, "asymmetry": 0.28, "isotope": "53Cr", "quadrupole_coupling_size_MHz": 3.32, "highest_NQR_line_MHz": 1.68}, "Si": {"Vzz_1e21_V_per_m2": -1.53, "asymmetry": 0.15}, "P": {"Vzz_1e21_V_per_m2": -4.83, "asymmetry": 0.12}, "O": {"Vzz_1e21_V_per_m2": -4.87, "asymmetry": 0.05, "Vzz_axis": "along c", "isotope": "17O", "quadrupole_coupling_size_MHz": 3.01, "highest_NQR_line_MHz": 0.904}}}, "ground_state": {"method": "r²SCAN", "program": "dft", "energy_above_hull_meV_per_atom": 685, "magnetic_order": "antiferromagnetic"}, "notes_on_the_results": {"notes": ["By Löwdin's projections, O's p orbital along the axis of Vzz holds 1.79 electrons, and the two across it 1.66 each on average. These counts move charge from anions to cations, so they compare only between sites with like neighbours, and to about 0.03 electron. In our tests an imbalance of under 0.2 electron followed the gradient poorly.", "At Cr, Si and P, a coarser mesh of k-points may change the gradient by up to a quarter, or by 0.04 × 10²¹ V/m² where it is small.", "The remaining notes are on the crystal's structure and ground state.", "The crystal's relaxation moved far from the starting structure.", "Another structure of this formula, one from OQMD in space group Pmc2_1, lies 292 meV per atom below the crystal.", "In its magnetic order, a distortion strains the crystal by up to 0.4%, which is averaged out in the structure that is given."]}, "run_times": {"this_property": ["r²SCAN single point with electric field gradients, 2 runs (32 atoms, spin-polarised): 52 s (120 k-points) and 83 s (224 k-points) on 16 vCPUs (AMD EPYC).", "r²SCAN single point (32 atoms, 216 k-points, spin-polarised): 91 s on 16 vCPUs (AMD EPYC).", "Together these used 60 vCPU-minutes."]}}